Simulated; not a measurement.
{"formula": "Mg3Ir5B2", "space_group": "P4/mbm", "property": "electric field gradients and quadrupole couplings", "method": {"name": "r²SCAN", "program": "dft", "known_error": "These runs use's own PAW data, which differ from the ground state's."}, "notes": ["The gradients are for atoms at rest. Vzz is the tensor's principal value of largest size. A coupling is the size of eQVzz/h, for the isotope's tabulated quadrupole moment Q (Stone, IAEA, INDC(NDS)-0833, 2021). A site's number counts its element's sites in the structure's order.", "Spin–orbit coupling is left out, which can move the gradients at and beside Ir. In our tests it moved some heavy elements' by next to nothing, and Bi's in Bi₂Se₃ by over half."], "caution": "Some of these results are doubtful; see the notes after them.", "structure": {"cell": {"a": 9.475, "c": 2.937}, "sites": [["Mg", "2a", 0, 0, 0], ["Mg", "4g", 0.1775, 0.6775, 0], ["Ir", "2c", 0, 0.5, 0.5], ["Ir", "8j", 0.071, 0.2188, 0.5], ["B", "4g", 0.3744, 0.8744, 0]], "relaxed_in": "r²SCAN", "starting_structure": "a calculated one from the Alexandria database"}, "values": {"sites": {"Mg1": {"Vzz_1e21_V_per_m2": -0.31, "asymmetry": 0.0, "isotope": "25Mg", "quadrupole_coupling_size_MHz": 1.51, "highest_NQR_line_MHz": 0.452}, "Mg2": {"Vzz_1e21_V_per_m2": -0.36, "asymmetry": 0.77, "isotope": "25Mg", "quadrupole_coupling_size_MHz": 1.73, "highest_NQR_line_MHz": 0.476}, "Ir1": {"Vzz_1e21_V_per_m2": -13.9, "asymmetry": 0.08, "Vzz_axis": "at right angles to c", "isotope": "191Ir", "quadrupole_coupling_size_MHz": 274, "highest_NQR_line_MHz": 137}, "Ir2": {"Vzz_1e21_V_per_m2": 5.86, "asymmetry": 0.01, "Vzz_axis": "at right angles to c", "isotope": "191Ir", "quadrupole_coupling_size_MHz": 116, "highest_NQR_line_MHz": 57.8}, "B": {"Vzz_1e21_V_per_m2": 0.39, "asymmetry": 0.13, "isotope": "11B", "quadrupole_coupling_size_MHz": 0.384, "highest_NQR_line_MHz": 0.193}}}, "ground_state": {"method": "r²SCAN", "program": "dft", "energy_above_hull_meV_per_atom": 12, "magnetic_order": "none"}, "notes_on_the_results": {"notes": ["At Ir1, a coarser mesh of k-points changes the gradient by 5%.", "At Ir2, a coarser mesh of k-points changes the gradient by 13%.", "By Löwdin's projections in the DFT code, Ir1's d orbitals hold 8.07 electrons, and dxy + dx²−y² − (dxz + dyz)/2 − dz² is +0.30, with z along the axis of Vzz; Ir2's d orbitals hold 8.26 electrons, and dxy + dx²−y² − (dxz + dyz)/2 − dz² is −0.25, with z along the axis of Vzz. These counts move charge from anions to cations, so they compare only between sites with like neighbours, and to about 0.03 electron. A positive imbalance makes Vzz more positive, but uneven p orbitals, which aren't counted, often outweigh it.", "The gradient at Ir1 and Ir2 is less sure than the known error says.", "At Mg1, Mg2 and B, a coarser mesh of k-points may change the gradient by up to a quarter, or by 0.04 × 10²¹ V/m² where it is small.", "The remaining notes are on the crystal's structure and ground state.", "Spin–orbit coupling takes the ground state's density of states at the Fermi level from 0.29 to 0.38 per eV per atom."]}, "run_times": {"this_property": ["r²SCAN single point with electric field gradients (20 atoms, 700 k-points): 63 s on 4 vCPUs (Intel Xeon).", "r²SCAN single point with electric field gradients on a coarser k-mesh as a check (20 atoms, 324 k-points): 82 s on 4 vCPUs (Intel Xeon).", "r²SCAN single point (20 atoms, 324 k-points): 14 s on 16 vCPUs (AMD EPYC).", "Together these used 13 vCPU-minutes."]}}